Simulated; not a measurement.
{"formula": "MnH10As4O16", "space_group": "P-1", "property": "band gap", "method": {"name": "HSE06, without phonons or spin–orbit coupling", "program": "dft", "known_error": "In our tests on eight chalcogenides of divalent manganese, HSE06 missed the measured gap by 0.3 eV on average, and was about 1 eV too narrow in the one oxide."}, "notes": ["Whether the gap is direct is judged in the zone of the magnetic cell, which is twice as large as the crystal's primitive cell and folds its bands.", "Excitations within a partly filled d shell can absorb light far below this gap.", "The remaining notes are on the crystal's structure and ground state.", "r²SCAN+U+rVV10 can choose the wrong magnetic order, or give one to a crystal that really has none."], "structure": {"cell": {"a": 5.516, "b": 7.324, "c": 8.308, "alpha": 99.27, "beta": 99.06, "gamma": 92.28}, "sites": [["Mn", "1a", 0, 0, 0], ["H", "2i", 0.0028, 0.3597, 0.2497], ["H", "2i", 0.2199, 0.1398, 0.5715], ["H", "2i", 0.3452, 0.3274, 0.956], ["H", "2i", 0.3842, 0.9038, 0.2682], ["H", "2i", 0.4084, 0.415, 0.3629], ["As", "2i", 0.0384, 0.3289, 0.7434], ["As", "2i", 0.4244, 0.8288, 0.7722], ["O", "2i", 0.0963, 0.2309, 0.5522], ["O", "2i", 0.14, 0.8172, 0.8143], ["O", "2i", 0.1149, 0.4811, 0.2895], ["O", "2i", 0.1252, 0.8176, 0.177], ["O", "2i", 0.3089, 0.4097, 0.8705], ["O", "2i", 0.347, 0.1655, 0.0697], ["O", "2i", 0.4368, 0.6466, 0.6155], ["O", "2i", 0.4517, 0.0259, 0.6849]], "relaxed_in": "r²SCAN+U+rVV10 (U = 1.7 eV on Mn)", "starting_structure": "a calculated one from the Open Quantum Materials Database"}, "values": {"band_gap_eV": 3.84, "gap_type": "indirect", "least_direct_gap_eV": 3.87, "sizes_of_the_largest_moments_within_atomic_spheres_μB": {"Mn": 4.25}}, "ground_state": {"method": "r²SCAN+U+rVV10", "program": "dft", "energy_above_hull_meV_per_atom": 18, "band_gap_eV": 2.7, "magnetic_order": "antiferromagnetic"}, "run_times": {"this_property": ["HSE06 single point with band energies (62 atoms, 12 k-points, bands at 7 k-points, spin-polarised): 79 s on 32 vCPUs (Intel Xeon)."]}}